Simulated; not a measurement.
{"material": "amorphous B₇₃N₂₇ at 2.450 g/cm³", "family": "covalent amorphous films", "design": {"base": "B", "second": "N", "second_percent": 27, "third": null, "third_percent": 0, "fourth": null, "fourth_percent": 0, "packing": 81}, "nominal_atomic_percent": {"B": 73.0, "N": 27.0}, "method": "One cell of this glass, which learned potentials quenched from the melt and DFT then relaxed. One cell's values scatter about the glass's. Springs hindered gas molecules from forming while it was hot, and where there is Si they also hinder any O from bonding to C or H. The density is an input. So fast a quench leaves far more dangling bonds than a real film has, and the composition may really crystallise or unmix. VASP then calculated the cells in r²SCAN+rVV10 at one k-point, without spin. A cell counts as relaxed if no force is over 0.15 eV/Å. A learned potential proposes how the ions follow a strain or a field, and directions in which it slides are pinned. That can leave one cell's modulus a fifth too high. The moduli are Voigt's averages, an upper bound. Neighbours are counted within 0.4 Å of the sum of their covalent radii but not across four-membered rings, and their means are over the atoms other than hydrogen. The mean bond length averages each kind of bond's median, and leaves out bonds to hydrogen. The formation energy is from the elements' crystals and molecules, whose runs had their own cutoff and k-meshes, with no correction. The electrons' responses are plain r²SCAN's. The spectrum is of independent electrons on a finer mesh, with the empty bands raised by HSE06's shift. The index is at 633 nm, from ε∞ in a finite field, with that spectrum's dispersion. A defect's absorption can pull a cell's index below √ε∞.", "check_against_measurements": {"summary": "Against measurements on deposited films, at their measured densities, this method's mean error, and its root-mean-square error in a change, were: Young's modulus 15% high and 31% (9 cases, and 4 with no value); index 31% high and 76% (10 cases, and 7 with no value); dielectric constant κ 4% low and 23% (13 cases, and 1 with no value). Over amorphous materials of all sorts, they were 1% high and 2% for 50 bond lengths, and 1% high and 13% for 53 coordination numbers. The index did no better than predicting no change. No formation energy or thermal conductivity was compared.", "properties": {"Young's modulus": {"bar": "missed, with an error in a change of 31%, against a bar of 22% and 143% for predicting no change", "least_change_taken_as_resolved": "37%"}, "dielectric constant κ": {"bar": "missed, with an error in a change of 23%, against a bar of 15% and 40% for predicting no change", "least_change_taken_as_resolved": "27%"}, "mean bond length": {"bar": "missed, with an error in a change of 2.7% among films, against a bar of 2% and 22% for predicting no change", "least_change_taken_as_resolved": "4%"}, "mean coordination number": {"bar": "missed, with an error in a change of 13% (15% among films), against a bar of 10% and 69% for predicting no change", "least_change_taken_as_resolved": "17%"}}, "failed": {"refractive index": "an error in a change of 76%, against a bar of 3.5% and 18% for predicting no change"}}, "atoms_in_the_cell": {"B": 73, "N": 27}, "density_g_per_cm3": 2.45, "youngs_modulus_gpa": 348.52, "mean_coordination": 4.34, "mean_bond_length_angstrom": 1.667, "formation_energy_ev_per_atom": -0.365, "pressure_gpa": -3.938, "bulk_modulus_gpa": 192.679, "shear_modulus_gpa": 145.394, "hse06_gap_between_levels_at_gamma_ev": 0.63, "failures": ["It gave no response to a field. Its ε∞ was very uneven or far too large, as a level in the gap can make it, and is left out."], "structure_from_the_learned_potential": {"cubic_cell_side_angstrom": 9.249, "positions_angstrom": {"B": [[0.655, 3.784, 8.011], [4.064, 8.728, 1.337], [1.509, 0.176, 9.14], [6.032, 6.491, 0.27], [4.316, 3.95, 8.058], [6.299, 1.347, 6.85], [7.16, 7.314, 3.158], [4.993, 5.302, 0.975], [5.203, 0.213, 0.167], [1.368, 0.929, 7.425], [4.561, 1.159, 6.884], [4.407, 7.027, 0.745], [8.927, 0.81, 7.27], [5.226, 5.768, 6.806], [0.474, 8.101, 8.907], [5.122, 8.729, 3.455], [6.325, 6.494, 7.786], [1.915, 7.276, 5.553], [5.69, 8.053, 1.206], [1.56, 3.291, 3.023], [8.221, 2.841, 3.149], [8.346, 8.183, 0.628], [0.013, 5.438, 7.979], [5.149, 1.017, 5.309], [7.85, 5.924, 6.952], [0.529, 0.015, 5.987], [4.098, 4.003, 2.972], [0.044, 6.589, 0.571], [6.913, 8.324, 5.415], [6.946, 2.521, 0.933], [5.366, 2.494, 7.808], [2.337, 1.517, 8.891], [5.755, 1.788, 0.064], [9.141, 7.151, 4.537], [1.21, 1.6, 1.061], [5.808, 2.26, 3.124], [3.461, 7.733, 8.605], [3.508, 1.643, 5.646], [3.547, 5.543, 5.157], [2.32, 0.477, 5.755], [3.088, 3.157, 5.144], [7.456, 0.107, 6.817], [1.166, 4.908, 4.858], [2.124, 5.563, 1.772], [9.183, 7.165, 7.183], [0.349, 9.15, 1.249], [8.218, 8.622, 8.208], [4.396, 9.004, 7.893], [7.136, 2.283, 5.269], [3.083, 5.848, 0.354], [7.784, 5.294, 5.291], [5.543, 4.089, 6.955], [6.901, 2.947, 6.917], [0.103, 3.019, 0.936], [0.474, 2.401, 5.223], [8.246, 2.892, 7.962], [3.406, 0.206, 9.206], [1.106, 6.62, 8.415], [3.48, 1.438, 2.728], [3.596, 2.713, 7.028], [2.728, 4.073, 0.867], [5.297, 7.695, 8.464], [7.397, 7.642, 7.113], [0.396, 2.406, 6.966], [1.238, 0.646, 3.405], [4.257, 7.9, 5.623], [0.713, 7.45, 3.041], [5.497, 4.342, 5.265], [8.965, 5.275, 2.824], [1.633, 3.098, 0.123], [1.991, 2.706, 7.711], [6.369, 5.208, 3.083], [7.561, 6.629, 1.009]], "N": [[0.924, 8.758, 2.582], [2.88, 8.303, 5.536], [6.58, 4.91, 4.504], [8.37, 2.531, 4.535], [1.915, 1.763, 2.592], [0.542, 7.704, 5.87], [3.971, 4.491, 0.144], [1.59, 3.466, 4.64], [6.077, 8.058, 2.638], [3.973, 0.034, 2.748], [0.074, 3.654, 2.441], [7.006, 2.59, 2.394], [7.556, 5.969, 2.464], [8.112, 2.868, 0.189], [7.708, 7.66, 4.417], [2.166, 5.875, 5.186], [5.167, 4.91, 2.385], [4.474, 6.439, 5.789], [9.078, 5.447, 4.455], [4.072, 4.236, 4.638], [1.014, 0.865, 4.83], [5.38, 8.732, 4.976], [2.627, 4.274, 2.412], [0.755, 6.202, 2.051], [5.978, 1.931, 4.492], [2.563, 6.607, 8.442], [4.411, 2.507, 2.691]]}}, "structure_relaxed_by_dft": {"cubic_cell_side_angstrom": 9.249, "positions_angstrom": {"B": [[0.676, 3.817, 8.059], [4.059, 8.763, 1.368], [1.582, 0.188, 9.182], [6.046, 6.512, 0.261], [4.352, 3.888, 8.16], [6.219, 1.252, 6.866], [7.155, 7.321, 3.167], [4.968, 5.334, 0.981], [5.167, 0.237, 0.204], [1.386, 0.921, 7.449], [4.507, 1.171, 6.875], [4.396, 7.035, 0.73], [8.942, 0.788, 7.256], [5.262, 5.745, 6.714], [0.521, 8.138, 9.025], [5.152, 8.773, 3.445], [6.3, 6.467, 7.741], [1.952, 7.239, 5.545], [5.653, 8.043, 1.221], [1.543, 3.286, 3.037], [8.226, 2.809, 3.16], [8.372, 8.251, 0.652], [9.24, 5.466, 8.065], [5.169, 1.132, 5.331], [7.777, 5.885, 6.971], [0.557, 9.222, 5.991], [4.079, 4.026, 2.941], [0.032, 6.598, 0.584], [6.919, 8.354, 5.398], [6.939, 2.516, 0.953], [5.404, 2.496, 7.815], [2.343, 1.543, 8.902], [5.724, 1.821, 0.105], [9.14, 7.129, 4.541], [1.22, 1.59, 1.099], [5.79, 2.352, 3.131], [3.467, 7.716, 8.579], [3.501, 1.623, 5.63], [3.596, 5.514, 5.083], [2.339, 0.443, 5.815], [3.047, 3.129, 5.083], [7.442, 0.107, 6.854], [1.169, 4.898, 4.855], [2.092, 5.561, 1.741], [9.141, 7.083, 7.155], [0.37, 9.212, 1.287], [8.233, 8.619, 8.211], [4.433, 9.022, 7.896], [7.202, 2.412, 5.323], [3.053, 5.877, 0.31], [7.728, 5.236, 5.284], [5.253, 3.953, 6.811], [6.919, 2.902, 6.971], [0.103, 3.016, 0.974], [0.484, 2.359, 5.244], [8.245, 2.964, 8.024], [3.416, 0.186, 9.192], [1.096, 6.696, 8.391], [3.483, 1.472, 2.745], [3.665, 2.792, 6.945], [2.736, 4.037, 0.877], [5.261, 7.684, 8.44], [7.44, 7.631, 7.114], [0.388, 2.41, 6.993], [1.281, 0.633, 3.432], [4.3, 7.89, 5.53], [0.72, 7.453, 3.053], [5.466, 3.887, 5.084], [8.957, 5.271, 2.845], [1.644, 3.089, 0.14], [2.036, 2.741, 7.714], [6.37, 5.184, 3.095], [7.572, 6.597, 1.007]], "N": [[0.959, 8.757, 2.603], [2.914, 8.274, 5.532], [6.573, 4.791, 4.481], [8.396, 2.461, 4.533], [1.94, 1.772, 2.622], [0.561, 7.66, 5.858], [3.967, 4.493, 0.176], [1.569, 3.444, 4.634], [6.072, 8.062, 2.639], [3.99, 0.069, 2.765], [0.066, 3.645, 2.465], [7.008, 2.532, 2.421], [7.551, 5.971, 2.486], [8.099, 2.885, 0.236], [7.715, 7.677, 4.421], [2.201, 5.848, 5.14], [5.155, 4.948, 2.381], [4.557, 6.426, 5.645], [9.068, 5.446, 4.473], [4.024, 4.182, 4.534], [1.03, 0.832, 4.848], [5.437, 8.829, 4.944], [2.598, 4.296, 2.397], [0.754, 6.193, 2.052], [5.894, 2.312, 4.61], [2.568, 6.602, 8.354], [4.413, 2.538, 2.642]]}}, "run_times": ["melt and quenches on learned NEPs in LAMMPS, and an anneal on PET-MAD-S 1.6, 6 runs (100 atoms): 5,503 to 5,598 s each on 4 vCPUs (AMD EPYC).", "r²SCAN+rVV10 relaxation in VASP, 5 runs (100 atoms): 451 to 1,183 s each on 16 vCPUs (AMD EPYC, Intel Xeon).", "r²SCAN response to a field in VASP, 4 runs (100 atoms): 499 to 1,156 s each on 16 vCPUs (AMD EPYC, Intel Xeon).", "r²SCAN+rVV10 force constants in VASP, 3 runs (100 atoms): 397 to 798 s each on 16 vCPUs (AMD EPYC, Intel Xeon).", "r²SCAN+rVV10 elastic constants in VASP, 5 runs (100 atoms): 495 to 911 s each on 16 vCPUs (AMD EPYC, Intel Xeon).", "HSE06 levels in VASP, 4 runs (100 atoms): 39 to 99 s each on 16 vCPUs (AMD EPYC, Intel Xeon).", "r²SCAN optical spectrum in VASP, 4 runs (100 atoms): 155 to 304 s each on 16 vCPUs (Intel Xeon).", "r²SCAN+rVV10 force constants in VASP, with no result: 389 s on 16 vCPUs (AMD EPYC)."]}